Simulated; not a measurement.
{"formula": "CsGdTe4", "space_group": "P4/nbm", "property": "orbital make-up of the electronic states", "method": {"name": "r²SCAN+rVV10, with Löwdin's projections of the states", "program": "our DFT code", "known_error": "In our tests on 61 crystals, our DFT code and VASP agreed within 0.05 eV on a centre and 1 point on a share nine times in ten, but another choice of orbitals often changes a share by 10 to 60% of itself, and typically moves a centre by 0.1 eV, or by 0.3 for an early metal's d and 0.7 for a metal's p."}, "notes": ["Our DFT code projects the states on free atoms' orbitals, made orthogonal by Löwdin's method, and our own script averages over energy, so counts and shares are approximate.", "A shell's centre is the mean energy of the middle 80% of its filled states, over all its element's atoms, and its marks are the means around their 10% and 90% points. Its count includes its share of the bonds, so a formally empty shell has one too.", "r²SCAN puts Gd's filled 4f states about 3 eV too high, and its empty ones too low.", "Energies are from the valence-band top, and states are counted down to −12 eV, or −17 for Cs 5p, Gd 5d, Te 5s and Te 5p. A shell may have gaps between its marks, so its centre is a mean and needn't be a level. Weight in a distant band can pull a mark far out, and the centre too.", "The shares of the highest filled and the lowest empty state are means over any states that are degenerate with them. Those within 0.3 eV can differ, since a flatter band nearby can outweigh that state.", "The rest of the states lies in shells that aren't named, such as most elements' outer s, or in no orbital, as between the atoms. Most metals' empty p shells aren't projected on, so their neighbours' counts and shares take in part of that weight.", "The empty d shell of Cs isn't projected on, so the other atoms' shares take in part of that weight.", "The d shell of Gd is wide enough to take in part of the neighbours' states, so its weight in the filled states can be too high.", "These states are calculated without spin–orbit coupling, which would split Cs 5p, Gd 4f and Te 5p.", "The remaining notes are on the crystal's structure and ground state.", "r²SCAN+rVV10 can choose the wrong magnetic order, or give one to a crystal that really has none."], "caution": "The crystal's structure or ground state is in some doubt; see the notes after the results.", "structure": {"origin_choice": 2, "cell": {"a": 6.879, "c": 9.424}, "sites": [["Cs", "2a", 0.25, 0.25, 0], ["Gd", "2b", 0.25, 0.25, 0.5], ["Te", "8m", 0.1061, 0.8939, 0.3048]], "relaxed_in": "r²SCAN+rVV10", "starting_structure": "a measured one from the Crystallography Open Database"}, "values": {"filled_shells": {"Cs 5p": {"electrons_per_atom": 6.0, "centre_eV": -9.3, "lower_mark_eV": -9.5, "upper_mark_eV": -9.2}, "Gd 5d": {"electrons_per_atom": 2.0, "centre_eV": null, "lower_mark_eV": null, "upper_mark_eV": -1.2}, "Gd 4f": {"electrons_per_atom": 7.1, "centre_eV": -5.8, "lower_mark_eV": -5.8, "upper_mark_eV": -5.8}, "Te 5s": {"electrons_per_atom": 1.8, "centre_eV": -11.36, "lower_mark_eV": -12.7, "upper_mark_eV": -8.9}, "Te 5p": {"electrons_per_atom": 4.4, "centre_eV": -2.85, "lower_mark_eV": -5.2, "upper_mark_eV": -1.3}}, "shares_within_0.3_eV_of_the_valence_band_top_percent": {"Te 5p": 78, "Gd 5d": 13, "Gd 4f": 7, "the rest": 1}, "shares_within_0.3_eV_of_the_conduction_band_bottom_percent": {"Te 5p": 60, "Gd 5d": 19, "Gd 4f": 7, "Te 5s": 6, "the rest": 7}, "shares_of_the_highest_filled_state_percent": {"Te 5p": 76, "Gd 5d": 14, "Gd 4f": 9, "the rest": 1}, "shares_of_the_lowest_empty_state_percent": {"Te 5p": 56, "Gd 5d": 25, "Te 5s": 10, "Gd 4f": 3, "the rest": 7}}, "ground_state": {"method": "r²SCAN+rVV10", "program": "our DFT code", "energy_above_hull_meV_per_atom": 0, "magnetic_order": "antiferromagnetic"}, "notes_on_the_results": {"notes": ["Part of Gd 5d lies far down, among the s bands, which pull its lower mark down to −10.2 eV, and can pull its centre too, which comes out at −3.29 eV, so neither is given as a value.", "The highest energy at which Cs 5p holds most of the states is −9.13 eV, and the next band begins 3.30 eV above that.", "The remaining notes are on the crystal's structure and ground state.", "In r²SCAN+rVV10, a gap as narrow as this crystal's is often half the real one, or less."]}, "run_times": {"this_property": ["Our DFT code, r²SCAN+rVV10 single point with density of states (24 atoms, 3×3×3 k-mesh, 6×6×6 k-mesh for the density of states, spin-polarised): 4.3 min on 16 vCPUs (AMD EPYC)."]}}